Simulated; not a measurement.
{"formula": "Mg5Pd2Sn4", "space_group": "Pbam", "property": "relaxed structure and formation energy", "method": {"name": "r²SCAN", "program": "dft", "known_error": "On alloys and other crystals with few anions or none in our tests, it missed measured formation enthalpies by 0.05 eV per atom and volumes by 1.5% on average. Its competing phases and elements may have used any of our builds. Put on one zero, their energies agreed within 0.13 meV per atom in nine of ten, but about one magnetic run in fifty ended in another state."}, "notes": ["A learned potential took the relaxation's first steps, and DFT finished it. No distortion of lower symmetry was looked for, except any that an order of spins or orbitals brings, so the crystal may be unstable against one.", "The values with spin–orbit coupling rest on a further run, with no atom moved. All the others leave it out.", "The hull is built from a list of measured and predicted phases of these elements, in the same method. Most of those were relaxed by a learned potential and then loosely by DFT, which in a few left the potential's cell as it was.", "In our tests the cohesive energies of 22 transition metals missed by 0.4 eV per atom on average, and a compound carries its elements' errors in proportion.", "The states at the Fermi level are averaged over about 0.1 eV.", "A label such as Mg1 counts that element's sites, in the structure's order.", "The formation energy is relative to hcp Mg, fcc Pd (ferromagnetic in r²SCAN, unlike the real metal; the moments lower that metal by about 10 meV per Pd atom) and grey Sn.", "Our list of phases has no other structure of this formula, so none was compared.", "r²SCAN puts grey tin, the reference for Sn, about 0.1 eV per atom too far below white tin, the metal (against the real difference in Mehl et al., arXiv:2010.07168). So a metal's formation energy can be about 0.1 eV too high for each Sn atom, as our fit to measured intermetallics also finds, with a wide scatter. That changes its energy above the hull only where elemental Sn is a competing phase."], "structure": {"cell": {"a": 7.78, "b": 17.149, "c": 3.393}, "sites": [["Mg", "2a", 0, 0, 0], ["Mg", "4g", 0.122, 0.4169, 0], ["Mg", "4g", 0.2253, 0.2208, 0], ["Pd", "4h", 0.0088, 0.3043, 0.5], ["Sn", "4h", 0.093, 0.8491, 0.5], ["Sn", "4h", 0.2039, 0.5659, 0.5]], "relaxed_in": "r²SCAN", "before_relaxation": {"source": "a calculated one from the Alexandria database", "space_group": "Pbam", "cell": {"a": 7.434, "b": 16.966, "c": 3.7}, "sites": [["Mg", "2a", 0, 0, 0], ["Mg", "4g", 0.1249, 0.4141, 0], ["Mg", "4g", 0.246, 0.2192, 0], ["Pd", "4h", 0.0303, 0.3041, 0.5], ["Sn", "4h", 0.0828, 0.8512, 0.5], ["Sn", "4h", 0.1948, 0.5609, 0.5]]}}, "values": {"formation_energy_eV_per_atom": -0.344, "energy_above_hull_meV_per_atom": 62, "cohesive_energy_eV_per_atom": 3.05, "band_gap_eV": 0.0, "states_at_fermi_level_per_eV_per_atom": 0.29, "unenhanced_sommerfeld_coefficient_mJ_per_K2_per_mol_of_atoms": 0.69, "density_g_per_cm3": 5.94, "volume_Å3_per_atom": 20.58, "magnetic_order": "none", "formation_energy_with_spin_orbit_eV_per_atom": -0.342, "band_gap_with_spin_orbit_eV": 0.0, "states_at_fermi_level_with_spin_orbit_per_eV_per_atom": 0.3, "dimensions_of_bonding": 3, "is_polar": false, "nearest_neighbours_Å": {"Mg–Pd": 2.72, "Pd–Sn": 2.75, "Mg–Sn": 3.02}, "neighbours": {"Mg1": "8 Sn (4 at 3.08 and 4 at 3.18 Å) and 4 Mg (2 at 3.27 and 2 at 3.39 Å)", "Mg2": "2 Pd at 2.72 Å (77° apart), 6 Sn (2 at 3.02, 2 at 3.07 and 2 at 3.13 Å) and 5 Mg at 3.27 to 3.46 Å", "Mg3": "4 Pd (2 at 2.79 and 2 at 2.82 Å), 6 Sn (2 at 3.12, 2 at 3.20 and 2 at 3.23 Å) and 3 Mg (2 at 3.39 and 1 at 3.46 Å)", "Pd": "6 Mg (2 at 2.72, 2 at 2.79 and 2 at 2.82 Å) and 3 Sn (1 at 2.75, 1 at 2.77 and 1 at 3.19 Å)", "Sn1": "2 Pd at 2.75 and 3.19 Å, 8 Mg at 3.02 to 3.23 Å and 3 Sn (1 at 3.36 and 2 at 3.39 Å)", "Sn2": "1 Pd at 2.77 Å, 8 Mg at 3.07 to 3.20 Å and 3 Sn (1 at 3.36 and 2 at 3.39 Å)"}, "shortest_distances_of_other_pairs_Å": {"Pd–Pd": 3.39}, "lowest_mixture_of_other_formulas": [{"formula": "MgPdSn", "space_group": "F-43m", "share_of_atoms": 0.545, "formation_energy_eV_per_atom": -0.55, "structure_is_from": "OQMD"}, {"formula": "Mg2Sn", "space_group": "Fm-3m", "share_of_atoms": 0.409, "formation_energy_eV_per_atom": -0.26, "structure_is_from": "the Materials Project"}, {"formula": "Sn", "share_of_atoms": 0.045}], "energy_above_that_mixture_meV_per_atom": 62}, "notes_on_the_results": {"notes": ["No moments survive from a start with parallel spins."]}, "run_times": {"relaxation_and_ground_state": ["The learned potential PET-MAD, first guess at the structure, which DFT may not use (22 atoms): 13 s on 4 vCPUs (AMD EPYC).", "r²SCAN single point, 2 runs (22 atoms): 48 s (20 k-points, spin-polarised) and 58 s (80 k-points, light settings) on 4 vCPUs (Intel Xeon).", "r²SCAN single point, 2 runs (22 atoms): 32 s (80 k-points, spin-polarised, light settings) and 34 s (200 k-points) on 16 vCPUs (Intel Xeon).", "r²SCAN relaxation, 2 runs (22 atoms): 25 s (96 k-points, 5 steps) and 58 s (200 k-points, 7 steps) on 16 vCPUs (Intel Xeon).", "r²SCAN single point with band energies (22 atoms, 108 k-points, bands at 126 k-points): 61 s on 16 vCPUs (Intel Xeon).", "r²SCAN single point with density of states (22 atoms, 42 k-points, 336-point k-mesh for the density of states): 19 s on 16 vCPUs (Intel Xeon).", "r²SCAN+SOC single point with density of states (22 atoms, 42 k-points, 336-point k-mesh for the density of states): 1.8 min on 16 vCPUs (Intel Xeon).", "Together these used 98 vCPU-minutes."]}}